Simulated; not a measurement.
{"formula": "K2Np2O7", "space_group": "Imma", "property": "refractive index and optical absorption", "method": {"name": "r²SCAN by independent particles, moved to HSE06's gap, without excitons, local fields, phonons or spin–orbit coupling", "program": "dft", "known_error": "We have no test on magnets, and in our tests on 54 other crystals with direct gaps over 1.2 eV, it missed the refractive index measured below the gap by 3% on average."}, "notes": ["Spin–orbit coupling, which is left out, splits a partly filled f shell, and may change the gap and this spectrum markedly.", "The onsets share the error of HSE06's gap. We have no test on such magnets, and in our tests on four magnetic dioxides of actinides HSE06 missed the measured gap by 0.3 eV on average.", "The remaining notes are on the crystal's structure and ground state.", "A partly filled 5f shell has several states in r²SCAN, and a calculation can end in one that is up to 0.1 eV per atom above the lowest, with another gap and another ranking of the magnetic orders.", "The ground state's moments on neptunium are the spins alone, without the orbital moments that spin–orbit coupling brings. The real moments on neptunium, and their order, may be quite different, or they may vanish.", "r²SCAN puts the filled 5f levels of neptunium too high and the empty ones too low, so the real gap may be much wider than r²SCAN's, as it was by 1.5 to 2 eV in our tests of three dioxides.", "With spin–orbit coupling a gap in r²SCAN is usually too narrow, so it needn't be nearer the real one than the gap without.", "r²SCAN can choose the wrong magnetic order, or give one to a crystal that really has none."], "caution": "Some of these results are doubtful; see the notes after them.", "structure": {"cell": {"a": 8.057, "b": 11.074, "c": 8.157}, "sites": [["K", "4a", 0, 0, 0], ["K", "4c", 0.25, 0.25, 0.25], ["Np", "4b", 0, 0, 0.5], ["Np", "4d", 0.25, 0.25, 0.75], ["O", "4e", 0, 0.25, 0.8305], ["O", "8h", 0, 0.0806, 0.3026], ["O", "16j", 0.2013, 0.1215, 0.5786]], "relaxed_in": "r²SCAN", "starting_structure": "a calculated one from the Alexandria database"}, "values": {"refractive_index_at_long_wavelengths": 1.99, "electronic_permittivity": 3.94, "refractive_index_at_589_nm": 2.04, "refractive_index_at_589_nm_by_polarisation": {"along a": 2.03, "along b": 2.06, "along c": 2.04}, "birefringence_at_long_wavelengths": 0.035, "birefringence_at_589_nm": 0.036, "abbe_number": 23, "onset_of_direct_absorption_at_1_per_μm_eV": 4.31, "onset_above_band_gap_eV": 0.83, "onset_of_direct_absorption_at_10_per_μm_eV": 4.54, "direct_absorption_at_589_nm_per_μm": 0, "efficiency_of_an_ideal_solar_cell_0.5_μm_thick_by_direct_absorption_percent": 0.2}, "ground_state": {"method": "r²SCAN", "program": "dft", "energy_above_hull_meV_per_atom": 0, "magnetic_order": "ferrimagnetic"}, "notes_on_the_results": {"notes": ["Every transition is moved up by 2.00 eV, which makes the least direct gap 3.50 eV, as in HSE06. That is also its band gap, to within 0.02 eV.", "The transition across r²SCAN's least direct gap, at Γ, is forbidden or nearly so: its Kane energy 2|p|²/m is under 0.01 eV. The first transition at that point whose mean Kane energy is 1 eV or more lies 1.21 eV higher.", "Direct absorption that is under 1 per μm, but can still matter in a thick piece, begins at the least direct gap of 3.50 eV.", "The polarisations' onsets lie close together: their spread, from where one reaches 1 per μm to where all do, is 0.01 eV.", "Up to 10 eV, the mean ε₂, smoothed by 0.1 eV, has peaks of 4.6 at 4.9 eV, 3.8 at 7.3 eV and 3.9 at 7.9 eV.", "The shift exceeds the gap that it corrects, so the strength of the absorption near the edge is uncertain. Where that absorption is strong, the index is uncertain too, even at long wavelengths. In a magnet one shift for all transitions is crude, and those within an ion's own shell, which colour many such crystals, are missing. With Np, spin–orbit coupling could lower the edge by anything from almost nothing to about 1.2 eV, and no value from this spectrum is corrected for that. If p, d or f levels of Np form a band edge, spin–orbit coupling mixes them, which can brighten a weak or forbidden transition, though not one that parity forbids. r²SCAN misplaces the f levels of Np, so the transitions from or to them are unreliable."]}, "run_times": {"this_property": ["HSE06 single point with band energies, 2 runs (22 atoms, 3×3×3 k-mesh, bands at 5 k-points, spin-polarised): 3.7 to 5.0 min each on 16 vCPUs.", "PBEsol+U single point, 2 runs (22 atoms, 2×2×2 k-mesh, spin-polarised): 30 to 33 s each on 4 vCPUs (Intel Xeon).", "PBEsol+U search for the lowest filling of the orbitals (22 atoms, 2×2×2 k-mesh, spin-polarised, light settings): 28 s on 4 vCPUs (Intel Xeon).", "r²SCAN single point with independent-particle optics, 2 runs (22 atoms, 128 k-points, spin-polarised): 2.0 min (1 k-point for the optics, 78 empty bands) and 8.1 min (122 empty bands, k·p interpolation between the k-points) on 16 vCPUs (Intel Xeon).", "Together these used 5.1 vCPU-hours."]}}